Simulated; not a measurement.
{"formula": "FePdTe4", "space_group": "P2/m", "property": "magnetic ground state among collinear orders", "method": {"name": "r²SCAN+rVV10", "program": "dft", "known_error": "On metals of V to Ni other than oxides and halides in our tests, it told rightly whether a magnet has a net moment or is an antiferromagnet in 82 of 96, made strong magnets' net moments 14% too large on average, and gave moments to 13 of 22 that have no magnetic order. Its competing phases and elements may have used any of our builds. Put on one zero, their energies agreed within 0.13 meV per atom in nine of ten, but about one magnetic run in fifty ended in another state."}, "notes": ["The moments are spins alone, and a site's is that within a sphere whose radius is about 0.4 of its atom's shortest bond.", "The values with spin–orbit coupling rest on a further run, with no atom moved and the spins started along c. All the others leave it out.", "Plain r²SCAN's moments in the antiferromagnetic metals that we tested were about right where the measured ones are large, but 1 to 2 μB too high where those are about 2 μB or less. Plain r²SCAN also gives moments, small or large, to many metals that have no magnetic order."], "caution": "Some of these results are doubtful; see the notes after them.", "values": {"magnetic_order": "antiferromagnetic", "kind_of_order_is_decided_in_this_method": true, "net_moment_μB_per_formula_unit": 0.0, "site_moments_μB": {"Fe": [2.67, -2.67]}, "with_spin_orbit": {"sizes_of_spin_moments_μB": {"Fe": 2.67}}, "without_it_on_the_same_k_points": {"sizes_of_spin_moments_μB": {"Fe": 2.66}}, "list_of_orders": [{"order": "the ground state's order (spins opposed in all of the Fe–Fe pairs at 3.96 Å, all at 5.40 Å and all at 6.89 Å)", "energy_meV_per_magnetic_atom": -16.1}, {"order": "spins opposed in all of the Fe–Fe pairs at 3.96 Å, all at 5.40 Å and none at 6.89 Å", "energy_meV_per_magnetic_atom": -11.7}, {"order": "spins opposed in all of the Fe–Fe pairs at 3.96 Å, all at 5.40 Å and half at 6.89 Å", "energy_meV_per_magnetic_atom": -8.7}, {"order": "spins opposed in all of the Fe–Fe pairs at 3.96 Å, none at 5.40 Å and none at 6.89 Å", "energy_meV_per_magnetic_atom": -3.4}, {"order": "parallel spins", "energy_meV_per_magnetic_atom": 0}]}, "structure": {"cell": {"a": 5.404, "b": 3.967, "c": 6.873, "beta": 90.29}, "sites": [["Fe", "1a", 0, 0, 0], ["Pd", "1f", 0, 0.5, 0.5], ["Te", "2m", 0.2569, 0, 0.3274], ["Te", "2n", 0.259, 0.5, 0.8405]], "relaxed_in": "r²SCAN+rVV10", "starting_structure": "a calculated one from the Alexandria database"}, "ground_state": {"method": "r²SCAN+rVV10", "program": "dft", "energy_above_hull_meV_per_atom": 42}, "notes_on_the_results": {"notes": ["By their coarse meshes of k-points, the list's energies can be several meV off.", "Spins are opposed in all of the Fe–Fe pairs at 3.97 Å and in all at 5.40 Å. The spins form alternating (111) layers, 2.9 Å apart.", "This is the lowest state found from ten collinear starts. The list's distances and energies, per Fe, are from rougher runs with fewer k-points, on the structure relaxed from parallel spins. With the two compared states relaxed and with the full k-points, this state lies 13.0 meV per Fe below parallel spins. The list leaves out further states, from +12.1 up."]}}